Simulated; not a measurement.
{"formula": "La3Zn2In3", "space_group": "Cmcm", "property": "relaxed structure and formation energy", "method": {"name": "r²SCAN", "program": "dft", "known_error": "On alloys and other crystals with few anions or none in our tests, it missed measured formation enthalpies by 0.05 eV per atom and volumes by 1.5% on average. Its competing phases and elements may have used any of our builds. Put on one zero, their energies agreed within 0.13 meV per atom in nine of ten, but about one magnetic run in fifty ended in another state."}, "notes": ["A learned potential took the relaxation's first steps, and DFT finished it. No distortion of lower symmetry was looked for, except any that an order of spins or orbitals brings, so the crystal may be unstable against one.", "The hull is built from a list of measured and predicted phases of these elements, in the same method. Most of those were relaxed by a learned potential and then loosely by DFT, which in a few left the potential's cell as it was.", "The states at the Fermi level are averaged over about 0.1 eV.", "A label such as La1 counts that element's sites, in the structure's order.", "The formation energy is relative to double hcp La, hcp Zn and tetragonal In.", "Our list of phases has no other structure of this formula, so none was compared."], "values": {"formation_energy_eV_per_atom": -0.583, "energy_above_hull_meV_per_atom": 32, "cohesive_energy_eV_per_atom": 3.32, "band_gap_eV": 0.0, "states_at_fermi_level_per_eV_per_atom": 0.41, "unenhanced_sommerfeld_coefficient_mJ_per_K2_per_mol_of_atoms": 0.97, "density_g_per_cm3": 6.82, "volume_Å3_per_atom": 27.15, "magnetic_order": "none", "dimensions_of_bonding": 3, "is_polar": false, "nearest_neighbours_Å": {"Zn–In": 2.77, "La–Zn": 3.29, "La–In": 3.34}, "neighbours": {"La1": "5 In (2 at 3.34, 1 at 3.36 and 2 at 3.37 Å), 4 Zn at 3.49 Å and 6 La (2 at 3.83 and 4 at 4.21 Å)", "La2": "4 Zn (2 at 3.29, 1 at 3.43 and 1 at 3.49 Å), 7 In at 3.34 to 3.61 Å and 4 La (1 at 3.83, 1 at 4.07 and 2 at 4.21 Å)", "Zn": "4 In (2 at 2.77, 1 at 2.81 and 1 at 3.00 Å) and 6 La (2 at 3.29, 1 at 3.43 and 3 at 3.49 Å)", "In1": "2 Zn at 2.81 Å (116° apart) and 7 La (2 at 3.34, 1 at 3.36 and 4 at 3.41 Å)", "In2": "3 Zn (2 at 2.77 and 1 at 3.00 Å), 1 In at 2.94 Å and 6 La at 3.34 to 3.61 Å"}, "lowest_mixture_of_other_formulas": [{"formula": "LaZnIn", "space_group": "P6_3mc", "share_of_atoms": 0.75, "formation_energy_eV_per_atom": -0.6, "structure_is_from": "our own calculations"}, {"formula": "LaIn", "space_group": "I4/mmm", "share_of_atoms": 0.25, "formation_energy_eV_per_atom": -0.66, "structure_is_from": "our own calculations"}], "energy_above_that_mixture_meV_per_atom": 32}, "structure": {"cell": {"a": 4.81, "b": 11.346, "c": 15.921}, "sites": [["La", "4c", 0, 0.1296, 0.25], ["La", "8f", 0, 0.4009, 0.1064], ["Zn", "8f", 0, 0.2972, 0.6003], ["In", "4c", 0, 0.8334, 0.25], ["In", "8f", 0, 0.1178, 0.0385]], "relaxed_in": "r²SCAN", "before_relaxation": {"source": "a calculated one from the Alexandria database", "space_group": "Cmcm", "cell": {"a": 4.82, "b": 11.371, "c": 15.967}, "sites": [["La", "4c", 0, 0.1326, 0.25], ["La", "8f", 0, 0.4038, 0.1074], ["Zn", "8f", 0, 0.2955, 0.6008], ["In", "4c", 0, 0.8386, 0.25], ["In", "8f", 0, 0.118, 0.0391]]}}, "notes_on_the_results": {"notes": ["No lower state came from starting with parallel or opposed spins."]}, "run_times": {"relaxation_and_ground_state": ["The learned potential PET-MAD, first guess at the structure, which DFT may not use (16 atoms): 13 s on 4 vCPUs (AMD EPYC).", "r²SCAN single point, 2 runs (16 atoms): 21 s (96 k-points, light settings) and 62 s (24 k-points, spin-polarised) on 4 vCPUs (AMD EPYC).", "r²SCAN single point, 9 runs: from 12 s (16 atoms, 96 k-points, spin-polarised, light settings) to 34 s (32 atoms, 48 k-points, spin-polarised, light settings) on 16 vCPUs (AMD EPYC), summing to 3.6 min.", "r²SCAN relaxation (16 atoms, 96 k-points, 6 steps): 20 s on 16 vCPUs (AMD EPYC).", "r²SCAN single point with band energies (16 atoms, 120 k-points, bands at 112 k-points): 22 s on 16 vCPUs (AMD EPYC).", "Together these used 75 vCPU-minutes."]}}